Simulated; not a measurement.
{"formula": "IrPt", "space_group": "R-3m", "property": "electric field gradients and quadrupole couplings", "method": {"name": "r²SCAN", "program": "dft", "known_error": "These runs use's own PAW data, which differ from the ground state's."}, "notes": ["The gradients are for atoms at rest. Vzz is the tensor's principal value of largest size. A coupling is the size of eQVzz/h, for the isotope's tabulated quadrupole moment Q (Stone, IAEA, INDC(NDS)-0833, 2021).", "Spin–orbit coupling is left out, which can move the gradients at and beside Ir and Pt. In our tests it moved some heavy elements' by next to nothing, and Bi's in Bi₂Se₃ by over half.", "We haven't compared a gradient at Pt with measurement, so the known error doesn't cover it."], "caution": "Some of these results are doubtful; see the notes after them.", "values": {"sites": {"Ir": {"Vzz_1e21_V_per_m2": 3.31, "asymmetry": 0.0, "Vzz_axis": "along c", "isotope": "191Ir", "quadrupole_coupling_size_MHz": 65.3, "highest_NQR_line_MHz": 32.7}, "Pt": {"Vzz_1e21_V_per_m2": 2.0, "asymmetry": 0.0}}}, "structure": {"cell": {"a": 2.752, "c": 26.999}, "sites": [["Ir", "6c", 0, 0, 0.1273], ["Pt", "6c", 0, 0, 0.3768]], "relaxed_in": "r²SCAN", "starting_structure": "a calculated one from the Alexandria database"}, "ground_state": {"method": "r²SCAN", "program": "dft", "energy_above_hull_meV_per_atom": 25, "magnetic_order": "none"}, "notes_on_the_results": {"notes": ["By Löwdin's projections in the DFT code, Ir's d orbitals hold 7.84 electrons, and dxy + dx²−y² − (dxz + dyz)/2 − dz² is +0.07, with z along the axis of Vzz. These counts move charge from anions to cations, so they compare only between sites with like neighbours, and to about 0.03 electron. A positive imbalance makes Vzz more positive, but uneven p orbitals, which aren't counted, often outweigh it.", "The gradient at Pt is what is left of large parts that cancel.", "The gradient at Ir is less sure than the known error says.", "At Pt, a coarser mesh of k-points may change the gradient by up to a quarter, or by 0.04 × 10²¹ V/m² where it is small.", "The remaining notes are on the crystal's structure and ground state.", "Learned potentials relaxed some other structures of this formula and put them higher, and DFT didn't calculate them, so one may still be lower."]}, "run_times": {"this_property": ["r²SCAN single point with electric field gradients (4 atoms, 16,000 k-points): 2.0 min on 4 vCPUs (Intel Xeon).", "r²SCAN single point with electric field gradients on a coarser k-mesh as a check (4 atoms, 6,912 k-points): 75 s on 4 vCPUs (Intel Xeon).", "r²SCAN single point (4 atoms, 3,456 k-points): 17 s on 4 vCPUs (AMD EPYC).", "Together these used 14 vCPU-minutes."]}}